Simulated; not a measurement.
{"material": "amorphous SiO₂/largely crystalline HfO₂ with an oxide layer of 75% Sn and 25% C", "family": "dipole layers between amorphous silica and largely crystalline hafnia", "design": {"dopant": "C", "codopant": "Sn", "share": 75}, "added_cations_1e14_per_cm2": {"C": 1.81, "Sn": 5.44}, "method": "Learned potentials made this structure. NEP89 quenched the two films, and PET-MAD relaxed them, and then, with every mass set to 25 u, melted the middle of the stack at 5000 K, held it at 3200 K for 4.5 ps, cooled it to 1400 K in 9 ps and then to 100 K, and relaxed it. r²SCAN at 500 eV (PAW, Γ point, dipole correction) then relaxed it for up to 12 steps, towards 0.12 eV/Å. Atoms tagged 0 stayed where the potentials put them, and those tagged 2 moved as one body. The undoped stacks' and crystalline oxides' values were calculated beforehand in the DFT code, with the same PAW files. A threshold shift is the vacuum step of a blank, which is the same stack with a layer of HfO₂, less this stack's. In trials with C alone, no chain of bonds joined the silica to the hafnia in 12 of 16 cells. The shift of such a cell is that of two separate faces with the oxide between them, and not of a bonded gate stack. About half of the carbon was free CO₂.", "check_against_measurements": "This method missed its check: for six elements, differences between mean shifts were 0.32 V off, where 0.25 was allowed and predicting no change gives 0.44. That supports a large change's direction, and not its size. The other quantities are unchecked. No measured shift was compared for C. No measured shift was compared for Sn.", "limits": "There is no silicon channel, gate metal or fixed charge, and the layer was put at the interface by hand. The potentials have no explicit long-range electrostatics. PET-MAD's energies favour large dipoles more than r²SCAN's do, so it probably exaggerates differences between layers. The slab's free faces can set its gap. The melt's height is fixed by an assumed volume for each oxide, which the added thickness mostly repeats.", "note": "This is one small glass. Its step scatters from glass to glass by 0.6 to 1.2 V, depending on the layer, so only the mean of many is a prediction. A state's shares are as the DFT code divides it among the atoms, and another division would give other shares.", "zero_of_the_shifts": "The blank only adds HfO₂ to HfO₂, which should shift nothing, yet its vacuum step lies 0.26 ± 0.05 V from that of the stack with no layer, for an unknown cause. So the zero of these shifts is unsure by about that much, and those from the blank were mostly more negative than the measured ones. This layer's mean shift is negative from the blank and positive from the stack with no layer, so the calculation doesn't show which way it moves a threshold.", "threshold_shift_of_all_cells_V": {"mean": -0.036, "standard_error": 0.083, "cells": 109, "mean_from_the_stack_with_no_layer": 0.243}, "r2SCAN": {"vacuum_step_hafnia_less_silica_eV": -2.018, "slab_gap_eV": 1.24, "highest_filled_state_shares": {"Si": 0.02, "O": 0.96, "Hf": 0.0, "C": 0.0, "Sn": 0.02}, "lowest_empty_state_shares": {"Si": 0.01, "O": 0.57, "Hf": 0.03, "C": 0.0, "Sn": 0.39}, "threshold_shift_V": 0.622, "largest_force_left_eV_per_angstrom": 1.526, "dopants": {"C": {"effective_coordination_number": 2.0, "oxygen_bond_angstrom": 1.158, "share_of_its_oxygens_on_Si": 0.0, "share_of_its_oxygens_on_Hf": 0.0}, "Sn": {"effective_coordination_number": 4.61, "oxygen_bond_angstrom": 2.024, "share_of_its_oxygens_on_Si": 0.3, "share_of_its_oxygens_on_Hf": 0.5}}, "Si_O_Si_bridges": 45, "oxygens_on_one_Si": 6, "O_O_bonds": 0}, "structure_from_the_learned_potentials": {"cell_angstrom": [10.5, 10.5, 29.0], "elements": "Si O O Si O O O O O O O O O O Si O O O O Si O Si O Si O O O Si O O Si O Si Si O O O O O Si O O Si Si Si Si Si O O O O O O Si Si O O O Si Si Si Si O O O O O O Si Si O O O O Hf O O Hf Hf O O Hf O O O O O Hf Hf O O Hf Hf O O Hf O O O O O Hf O O O Hf Hf Hf O O Hf O O O Hf O O O O O O O O Hf O Hf Hf Hf Hf O O O O O O O O Hf Hf Hf Hf O O O C Sn Sn O C O O Sn O O O Sn O O Sn O O O O O O O Sn O", "tags": "100111110011010010000000101011011001100100010100000110010011110011111001221221222221111112221121211121212221121212221122112211212111221212221111111111111111111111111111", "positions_angstrom": [[5.346, 4.809, 9.637], [6.033, 1.217, 6.038], [3.886, 8.082, 8.354], [0.561, 6.746, 13.082], [1.58, 0.256, 13.516], [10.046, 6.071, 12.002], [10.033, 0.682, 9.598], [6.516, 3.659, 9.826], [4.447, 2.524, 7.764], [1.002, 2.716, 5.001], [3.233, 2.736, 12.133], [8.005, 1.735, 10.962], [8.086, 0.843, 7.724], [1.526, 7.688, 9.49], [3.244, 1.565, 8.294], [6.092, 9.52, 7.57], [1.263, 3.992, 11.07], [9.304, 9.105, 7.773], [6.905, 5.936, 5.766], [1.547, 9.244, 5.605], [5.449, 5.414, 8.017], [9.769, 4.477, 8.234], [0.288, 3.91, 7.133], [2.596, 6.413, 5.728], [4.229, 10.022, 12.36], [10.462, 9.365, 5.326], [8.187, 9.798, 10.083], [6.982, 0.121, 6.74], [1.849, 6.855, 12.11], [3.814, 4.299, 9.965], [2.14, 1.703, 5.616], [8.953, 4.035, 11.209], [5.518, 6.272, 12.496], [4.805, 9.402, 8.541], [7.857, 9.764, 5.672], [8.883, 3.243, 8.806], [0.217, 8.331, 13.485], [8.753, 5.523, 7.543], [1.642, 5.239, 5.13], [2.73, 3.321, 10.735], [5.622, 3.816, 5.865], [9.032, 7.354, 5.709], [8.516, 5.862, 5.979], [9.01, 0.462, 10.918], [4.952, 2.414, 6.214], [0.612, 9.755, 12.72], [9.152, 8.893, 6.137], [4.192, 6.049, 5.708], [2.104, 0.169, 5.064], [2.278, 7.878, 5.023], [9.487, 4.816, 5.118], [2.663, 2.025, 9.716], [1.388, 9.348, 11.361], [5.515, 5.344, 6.381], [2.284, 7.912, 8.105], [5.4, 9.521, 10.042], [2.138, 6.531, 7.283], [2.01, 1.713, 7.252], [8.931, 10.34, 8.713], [2.105, 7.95, 10.98], [10.351, 4.842, 10.993], [8.027, 3.176, 10.196], [3.814, 0.082, 8.132], [1.738, 9.137, 7.208], [10.419, 5.314, 9.436], [9.723, 0.047, 12.295], [5.66, 5.793, 10.901], [3.684, 7.944, 10.906], [4.868, 8.889, 11.457], [0.465, 4.179, 5.543], [3.65, 2.209, 5.266], [4.101, 5.993, 13.286], [7.428, 10.231, 23.933], [2.18, 3.22, 23.95], [7.757, 8.468, 19.862], [2.18, 10.224, 23.938], [4.623, 6.717, 23.999], [2.606, 8.516, 19.877], [6.052, 3.22, 22.458], [9.867, 3.224, 23.996], [7.427, 3.227, 23.926], [0.807, 10.225, 22.466], [9.869, 6.727, 23.99], [9.15, 1.492, 18.314], [6.445, 8.448, 18.333], [8.837, 10.248, 20.117], [6.315, 3.255, 20.311], [5.133, 3.358, 18.531], [7.738, 5.02, 19.867], [2.18, 6.727, 23.948], [4.623, 3.214, 23.994], [0.809, 3.226, 22.475], [2.553, 5.006, 19.862], [8.816, 3.225, 20.132], [10.192, 4.974, 22.181], [5.224, 10.075, 18.43], [2.216, 8.472, 21.986], [0.569, 3.202, 16.508], [3.658, 10.344, 19.867], [1.09, 10.233, 20.346], [7.464, 8.474, 21.981], [10.359, 6.75, 18.647], [10.191, 8.476, 22.175], [9.239, 5.001, 18.361], [2.219, 4.977, 21.993], [8.722, 8.475, 23.563], [3.472, 1.467, 23.571], [7.68, 1.479, 19.827], [3.63, 6.765, 20.047], [7.466, 4.982, 21.977], [2.576, 1.552, 19.907], [4.623, 10.217, 23.997], [8.862, 6.746, 20.127], [9.869, 10.225, 23.989], [8.719, 1.475, 23.56], [7.463, 1.475, 21.975], [1.24, 4.925, 18.328], [6.336, 6.732, 20.311], [10.191, 1.478, 22.176], [4.936, 1.468, 22.175], [6.337, 10.193, 20.297], [1.089, 6.71, 20.305], [4.941, 4.971, 22.184], [3.472, 8.467, 23.572], [5.284, 10.411, 16.477], [5.109, 6.7, 18.405], [8.719, 4.974, 23.563], [10.332, 10.248, 18.678], [6.054, 10.22, 22.464], [1.068, 3.289, 20.356], [6.442, 5.501, 13.64], [1.258, 8.541, 18.42], [2.216, 1.479, 21.987], [4.94, 8.468, 22.181], [6.423, 4.986, 18.383], [7.429, 6.726, 23.942], [8.148, 1.982, 14.641], [0.81, 6.725, 22.472], [6.058, 6.721, 22.469], [3.475, 4.968, 23.577], [10.278, 3.264, 18.71], [6.205, 1.51, 18.417], [5.518, 3.465, 16.316], [3.673, 3.218, 20.105], [7.883, 7.532, 15.524], [1.991, 8.546, 16.343], [1.335, 5.06, 16.045], [5.092, 6.553, 16.424], [9.107, 2.427, 14.164], [5.284, 1.675, 13.724], [3.877, 8.468, 18.196], [5.199, 1.641, 15.65], [3.175, 1.509, 15.172], [3.1, 4.408, 15.605], [3.9, 4.984, 18.335], [4.871, 5.202, 15.025], [1.113, 1.561, 18.542], [7.597, 8.527, 15.009], [1.864, 1.64, 16.614], [0.712, 5.725, 14.279], [3.55, 1.84, 17.882], [0.852, 10.396, 16.665], [9.256, 8.505, 18.343], [8.198, 6.546, 16.052], [5.839, 7.892, 12.297], [10.072, 2.858, 13.693], [3.425, 1.093, 13.166], [0.664, 6.818, 16.696]]}, "structure_after_r2SCAN": {"cell_angstrom": [10.5, 10.5, 29.0], "elements": "Si O O Si O O O O O O O O O O Si O O O O Si O Si O Si O O O Si O O Si O Si Si O O O O O Si O O Si Si Si Si Si O O O O O O Si Si O O O Si Si Si Si O O O O O O Si Si O O O O Hf O O Hf Hf O O Hf O O O O O Hf Hf O O Hf Hf O O Hf O O O O O Hf O O O Hf Hf Hf O O Hf O O O Hf O O O O O O O O Hf O Hf Hf Hf Hf O O O O O O O O Hf Hf Hf Hf O O O C Sn Sn O C O O Sn O O O Sn O O Sn O O O O O O O Sn O", "tags": "100111110011010010000000101011011001100100010100000110010011110011111001221221222221111112221121211121212221121212221122112211212111221212221111111111111111111111111111", "positions_angstrom": [[5.421, 4.824, 9.586], [6.033, 1.217, 6.038], [3.886, 8.082, 8.354], [0.522, 7.103, 12.942], [2.029, 0.157, 13.711], [10.147, 6.328, 11.834], [10.164, 0.792, 9.451], [6.56, 3.66, 9.868], [4.447, 2.524, 7.764], [1.002, 2.716, 5.001], [3.002, 2.804, 12.174], [8.242, 1.866, 11.044], [8.086, 0.843, 7.724], [1.653, 7.806, 9.586], [3.244, 1.565, 8.294], [6.092, 9.52, 7.57], [1.309, 4.182, 11.012], [9.304, 9.105, 7.773], [6.905, 5.936, 5.766], [1.547, 9.244, 5.605], [5.449, 5.414, 8.017], [9.769, 4.477, 8.234], [0.288, 3.91, 7.133], [2.596, 6.413, 5.728], [4.634, 10.114, 12.536], [10.462, 9.365, 5.326], [8.42, 9.923, 10.185], [6.982, 0.121, 6.74], [1.947, 7.168, 12.197], [3.912, 4.349, 10.049], [2.14, 1.703, 5.616], [8.981, 4.26, 11.194], [5.843, 6.484, 12.202], [4.805, 9.402, 8.541], [7.857, 9.764, 5.672], [8.932, 3.255, 8.859], [0.162, 8.679, 13.269], [8.753, 5.523, 7.543], [1.642, 5.239, 5.13], [2.731, 3.412, 10.697], [5.622, 3.816, 5.865], [9.032, 7.354, 5.709], [8.516, 5.862, 5.979], [9.296, 0.651, 10.864], [4.952, 2.414, 6.214], [0.906, 10.005, 12.698], [9.152, 8.893, 6.137], [4.192, 6.049, 5.708], [2.104, 0.169, 5.064], [2.278, 7.878, 5.023], [9.487, 4.816, 5.118], [2.699, 2.093, 9.721], [1.766, 9.646, 11.381], [5.515, 5.344, 6.381], [2.284, 7.912, 8.105], [5.449, 9.721, 9.994], [2.138, 6.531, 7.283], [2.01, 1.713, 7.252], [9.003, 10.384, 8.696], [2.331, 8.17, 11.008], [10.396, 5.024, 10.907], [8.094, 3.273, 10.248], [3.814, 0.082, 8.132], [1.738, 9.137, 7.208], [10.458, 5.409, 9.347], [10.19, 0.47, 12.205], [5.859, 5.945, 10.669], [3.908, 8.09, 10.98], [5.121, 9.063, 11.432], [0.465, 4.179, 5.543], [3.65, 2.209, 5.266], [4.39, 6.346, 12.982], [7.928, 11.477, 23.457], [2.68, 4.466, 23.474], [8.117, 9.686, 19.374], [2.68, 11.471, 23.462], [5.123, 7.963, 23.524], [2.97, 9.742, 19.387], [6.552, 4.466, 21.983], [10.367, 4.47, 23.52], [7.927, 4.473, 23.451], [1.307, 11.471, 21.991], [10.369, 7.973, 23.514], [9.619, 2.713, 17.869], [6.649, 9.611, 17.917], [9.304, 11.456, 19.673], [6.794, 4.52, 19.833], [5.593, 4.485, 18.128], [8.181, 6.252, 19.385], [2.679, 7.973, 23.473], [5.123, 4.461, 23.518], [1.309, 4.472, 22.0], [3.009, 6.217, 19.388], [9.281, 4.466, 19.662], [10.692, 6.221, 21.705], [5.648, 11.391, 17.93], [2.716, 9.719, 21.511], [0.973, 4.289, 16.18], [4.118, 11.449, 19.42], [1.558, 11.458, 19.861], [7.964, 9.72, 21.506], [10.744, 8.013, 18.218], [10.69, 9.722, 21.699], [9.683, 6.25, 17.868], [2.719, 6.223, 21.518], [9.222, 9.721, 23.088], [3.972, 2.714, 23.096], [8.179, 2.7, 19.394], [4.092, 8.086, 19.297], [7.966, 6.229, 21.502], [3.055, 2.699, 19.476], [5.122, 11.463, 23.521], [9.349, 7.997, 19.665], [10.369, 11.471, 23.514], [9.219, 2.721, 23.085], [7.962, 2.722, 21.499], [1.666, 6.241, 17.817], [6.834, 7.923, 19.828], [10.691, 2.724, 21.701], [5.436, 2.714, 21.699], [6.805, 11.407, 19.785], [1.572, 7.95, 19.816], [5.441, 6.217, 21.708], [3.971, 9.713, 23.096], [6.248, 11.509, 16.04], [5.546, 7.817, 17.776], [9.219, 6.221, 23.088], [10.746, 11.49, 18.233], [6.553, 11.467, 21.988], [1.558, 4.59, 19.851], [6.746, 5.758, 13.37], [1.558, 9.747, 17.946], [2.716, 2.726, 21.511], [5.439, 9.715, 21.706], [6.838, 6.19, 17.857], [7.929, 7.972, 23.467], [8.305, 2.879, 14.635], [1.31, 7.972, 21.996], [6.558, 7.967, 21.993], [3.974, 6.214, 23.101], [10.735, 4.474, 18.252], [6.702, 2.718, 18.023], [5.922, 4.318, 15.883], [4.131, 4.398, 19.64], [8.306, 9.04, 14.92], [2.412, 9.898, 15.981], [1.809, 6.121, 15.723], [5.304, 7.542, 15.838], [9.307, 3.131, 14.087], [5.664, 2.248, 13.151], [4.031, 9.908, 17.234], [5.832, 2.55, 15.008], [3.73, 1.98, 14.952], [3.374, 4.955, 15.33], [4.315, 6.083, 17.84], [5.208, 5.921, 14.758], [1.623, 2.792, 18.107], [8.113, 10.015, 14.325], [2.497, 2.976, 16.187], [0.551, 6.232, 14.263], [4.122, 2.825, 17.519], [1.39, 11.684, 16.232], [9.593, 9.742, 17.836], [8.509, 8.066, 15.528], [6.251, 8.076, 12.038], [10.313, 3.377, 13.605], [3.877, 1.312, 13.035], [1.542, 8.112, 15.992]]}, "run_times": ["melt and quench of 2 cells with the learned potential PET-MAD, 64 runs (168 atoms): 2,251 to 5,944 s each on 4 vCPUs (AMD EPYC, Intel Xeon).", "r²SCAN relaxation, 119 runs (168 atoms): 182 to 920 s each on 16 vCPUs (AMD EPYC, Intel Xeon).", "HSE06 single point, 4 runs (168 atoms): 528 to 928 s each on 16 vCPUs (AMD EPYC, Intel Xeon)."]}